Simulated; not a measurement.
{"formula": "BaGaAl3", "space_group": "I4mm", "property": "relaxed structure and formation energy", "method": {"name": "r²SCAN", "program": "dft", "known_error": "On alloys and other crystals with few anions or none in our tests, it missed measured formation enthalpies by 0.05 eV per atom and volumes by 1.5% on average. Its competing phases and elements may have used one too. Put on one zero, their energies agreed within 0.13 meV per atom in nine of ten, but about one magnetic run in fifty ended in another state."}, "notes": ["A learned potential took the relaxation's first steps, and DFT finished it. No distortion of lower symmetry was looked for, except any that an order of spins or orbitals brings, so the crystal may be unstable against one.", "The hull is built from a list of measured and predicted phases of these elements, in the same method. Most of those were relaxed by a learned potential and then loosely by DFT, which in a few left the potential's cell as it was.", "The states at the Fermi level are averaged over about 0.1 eV.", "A label such as Al1 counts that element's sites, in the structure's order.", "The formation energy is relative to bcc Ba, α-Ga and fcc Al.", "Our list of phases has no other structure of this formula, so none was compared."], "values": {"formation_energy_eV_per_atom": -0.363, "energy_above_hull_meV_per_atom": 0, "cohesive_energy_eV_per_atom": 3.49, "band_gap_eV": 0.0, "states_at_fermi_level_per_eV_per_atom": 0.24, "unenhanced_sommerfeld_coefficient_mJ_per_K2_per_mol_of_atoms": 0.56, "density_g_per_cm3": 4.16, "volume_Å3_per_atom": 22.98, "magnetic_order": "none", "dimensions_of_bonding": 3, "is_polar": true, "nearest_neighbours_Å": {"Ga–Al": 2.66, "Ba–Ga": 3.46}, "neighbours": {"Ba": "4 Ga at 3.46 Å and 12 Al (4 at 3.48, 4 at 3.58 and 4 at 3.62 Å)", "Ga": "5 Al (1 at 2.66 and 4 at 2.69 Å) and 4 Ba at 3.46 Å", "Al1": "1 Ga at 2.66 Å, 4 Al at 2.71 Å and 4 Ba at 3.48 Å", "Al2": "2 Ga at 2.69 Å, 6 Al (2 at 2.71 and 4 at 3.20 Å) and 4 Ba (2 at 3.58 and 2 at 3.62 Å) [distorted cuboctahedron]"}, "lowest_mixture_of_other_formulas": [{"formula": "BaAl4", "space_group": "I4/mmm", "share_of_atoms": 0.5, "formation_energy_eV_per_atom": -0.28, "structure_is_from": "the Materials Project"}, {"formula": "BaGa2Al2", "space_group": "I4/mmm", "share_of_atoms": 0.5, "formation_energy_eV_per_atom": -0.438, "structure_is_from": "the Materials Project"}], "energy_above_that_mixture_meV_per_atom": -4}, "structure": {"cell": {"a": 4.532, "c": 11.189}, "sites": [["Ba", "2a", 0, 0, 0], ["Ga", "2a", 0, 0, 0.3826], ["Al", "2a", 0, 0, 0.6202], ["Al", "4b", 0, 0.5, 0.2528]], "relaxed_in": "r²SCAN", "before_relaxation": {"source": "a calculated one from the Alexandria database", "space_group": "I4mm", "cell": {"a": 4.538, "c": 11.305}, "sites": [["Ba", "2a", 0, 0, 0], ["Ga", "2a", 0, 0, 0.3826], ["Al", "2a", 0, 0, 0.6205], ["Al", "4b", 0, 0.5, 0.2522]]}}, "notes_on_the_results": {"notes": ["The relaxed crystal is itself among the listed phases, one from Alexandria.", "No moments survive from a start with parallel spins.", "Its electrons could fill whole bands, but these overlap the next by at least 0.77 eV."]}, "run_times": {"relaxation_and_ground_state": ["The learned potential PET-MAD, first guess at the structure, which DFT may not use (5 atoms): 11 s on 4 vCPUs (Intel Xeon).", "r²SCAN single point, 4 runs (5 atoms): from 7 s (256 k-points, light settings) to 20 s (864 k-points) on 4 vCPUs (AMD EPYC), summing to 46 s.", "r²SCAN relaxation (5 atoms, 400 k-points, 5 steps): 21 s on 4 vCPUs (AMD EPYC).", "r²SCAN relaxation (5 atoms, 864 k-points, 4 steps): 7 s on 16 vCPUs (AMD EPYC).", "r²SCAN single point with band energies, 3 runs (5 atoms, 400 k-points): from 9 s (bands at 34 k-points) to 22 s (bands at 184 k-points) on 4 vCPUs (AMD EPYC), summing to 41 s.", "r²SCAN single point with band energies (5 atoms, 400 k-points, bands at 548 k-points): 15 s on 16 vCPUs (AMD EPYC).", "Together these used 14 vCPU-minutes."]}}